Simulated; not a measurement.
{"formula": "VCrMn2", "space_group": "Fm-3m", "property": "optical response and colour of a metal", "method": {"name": "r²SCAN", "program": "dft", "known_error": "In our tests on 21 metals, its reflectance near 633 nm missed the measured one by 4 percentage points in the median, but by 19 to 28 in copper, TiN and AuAl₂, and in an earlier test by 38 in VN."}, "notes": ["The spectrum is that of independent particles, without local fields or spin–orbit coupling. The free electrons' damping isn't calculated, but taken as 0.1 eV. The transitions between bands are smeared by 0.1 eV, and their lifetimes, which would smooth peaks and dips, are left out.", "A reflectance is a flat surface's at normal incidence, and the colour is that of its mirror reflection in daylight. They and ε are means over polarisations. The film is free-standing and has that mean ε, and the sunlight is AM1.5G. The sphere is far smaller than the wavelength, and a value for a range is a mean over photon energy. The dip is the lowest clear local minimum from 390 to 750 nm, and its place is only rough.", "These are the figures of the magnetic order that is given, and can change much with that order. The plasma energy and colour can be far off if the moments are false.", "The lowest plasmon is taken as the first energy at which ε₁ rises through zero with an ε₂ under 2, or under 5 if that zero is sharp. The strongest peak of energy loss can lie far higher. Over 8 eV ε₁ often grazes zero, so the plasmon can be many eV wide, and another zero could have counted. Its energy hasn't been tested against measurement.", "The remaining notes are on the crystal's structure and ground state.", "r²SCAN can give a metal moments that are too large, or that the real one lacks, and can choose the wrong order.", "r²SCAN's large moments on Mn made several metals' volumes over 5% too large in our tests."], "structure": {"cell": {"a": 6.05}, "sites": [["V", "4a", 0, 0, 0], ["Cr", "4b", 0.5, 0.5, 0.5], ["Mn", "8c", 0.25, 0.25, 0.25]], "relaxed_in": "r²SCAN", "starting_structure": "a calculated one from the Alexandria database"}, "values": {"unscreened_plasma_energy_of_free_electrons_eV": 5.04, "lowest_plasmon_eV": 15.29, "interband_onset_eV": null, "reflectance_percent": {"450 nm": 49, "550 nm": 51, "633 nm": 51, "650 nm": 51}, "permittivity_at_633_nm": {"ε1": 9.2, "ε2": 23}, "dip_in_reflectance": {"wavelength_nm": 400, "reflectance_percent": 45}, "interband_ε2": {"0.5 eV": 10, "0.75 eV": 5.7, "1 eV": 4.9, "1.25 eV": 7.4, "1.5 eV": 15, "2 eV": 22, "3 eV": 15, "5 eV": 10}, "colour_CIELAB": {"L*": 77, "a*": -2, "b*": 3, "C*": 3}, "sunlight_absorbed_by_an_opaque_piece_percent": 49, "daylight_through_a_10_nm_film_percent": 20, "absorption_of_a_small_sphere_in_water_um2_per_um3": {"400 to 700 nm": 12, "700 to 1350 nm": 6.4}, "mean_interband_ε2_from_800_to_2500_nm": 8.1}, "ground_state": {"method": "r²SCAN", "program": "dft", "energy_above_hull_meV_per_atom": 0, "magnetic_order": "ferrimagnetic"}, "notes_on_the_results": {"notes": ["The mean ε₁ first rises through zero at 1.05 eV, but with an ε₂ of 7.5 that is too damped to count as a plasmon. The lowest zero that is sharp, or has little loss, is the plasmon at 15.29 eV.", "Up to 8 eV, the mean ε₂ of the transitions between bands has local peaks of 23 at 1.9 eV, 18 at 3.4 eV and 4.6 at 7.4 eV. It is already over 1 at 0.3 eV, the lowest energy that is looked at, so no onset is given. A clear window, in which it stays under 1 just above the plasmon, is looked for only where the plasmon lies under 5 eV.", "Between 0.5 and 5 eV, a small sphere of it in water absorbs with its most prominent peak at 1.00 eV, where its cross-section for each volume is 14 μm² per μm³ and ε is −2.9 + 7.4i. By 5 eV that cross-section has risen further, to 46. The sphere's plasmon needs ε₁ near −3.5 and a small ε₂."]}, "run_times": {"this_property": ["r²SCAN single point with independent-particle optics (4 atoms, 16×16×16 k-mesh, 68 bands, k·p interpolation between the k-points, spin-polarised): 1.8 min on 4 vCPUs (Intel Xeon)."]}}